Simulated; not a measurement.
{"formula": "NaLaS2", "space_group": "R-3m", "property": "relaxed structure and formation energy", "method": {"name": "r²SCAN+rVV10", "program": "dft"}, "notes": ["A learned potential took the relaxation's first steps, and DFT finished it. No distortion of lower symmetry was looked for, except any that an order of spins or orbitals brings, so the crystal may be unstable against one.", "The hull is built from a list of measured and predicted phases of these elements, in the same method. Most of those were relaxed by a learned potential and then loosely by DFT, which in a few left the potential's cell as it was.", "The formation energy is relative to bcc Na, double hcp La and orthorhombic S₈.", "The relaxed crystal is itself among the listed phases, one from the Materials Project.", "The gap in r²SCAN+rVV10 is typically 20 to 30% too narrow, by our tests."], "structure": {"cell": {"a": 4.208, "c": 19.646}, "sites": [["Na", "3a", 0, 0, 0], ["La", "3b", 0, 0, 0.5], ["S", "6c", 0, 0, 0.2464]], "relaxed_in": "r²SCAN+rVV10", "before_relaxation": {"source": "a calculated one from the Alexandria database", "space_group": "R-3m", "cell": {"a": 4.233, "c": 19.93}, "sites": [["Na", "3a", 0, 0, 0], ["La", "3b", 0, 0, 0.5], ["S", "6c", 0, 0, 0.2447]]}}, "values": {"formation_energy_eV_per_atom": -2.132, "energy_above_hull_meV_per_atom": 0, "cohesive_energy_eV_per_atom": 5.01, "band_gap_eV": 2.84, "gap_is_direct": false, "least_direct_gap_eV": 3.26, "density_g_per_cm3": 3.74, "volume_Å3_per_atom": 25.1, "magnetic_order": "none", "dimensions_of_bonding": 3, "is_polar": false, "nearest_neighbours_Å": {"La–S": 2.89, "Na–S": 2.97}, "neighbours": {"Na": "6 S at 2.97 Å [NaS₆ octahedron]", "La": "6 S at 2.89 Å [LaS₆ octahedron, angles 87 to 93°]", "S": "3 La at 2.89 Å and 3 Na at 2.97 Å"}, "lowest_mixture_of_other_formulas": [{"formula": "NaLa5S8", "space_group": "I-4", "share_of_atoms": 0.7, "formation_energy_eV_per_atom": -2.44, "structure_is_by_analogy": true}, {"formula": "Na2S", "space_group": "Fm-3m", "share_of_atoms": 0.3, "formation_energy_eV_per_atom": -1.271, "structure_is_from": "the Materials Project"}], "energy_above_that_mixture_meV_per_atom": -43}, "notes_on_the_results": {"notes": ["Through its 6 S, Na shares edges with 6 Na and 6 La, and corners with 6 La. Through its 6 S, La shares edges with 6 Na and 6 La, and corners with 6 Na.", "Another structure of this formula, one from the Materials Project in space group I4_1/amd, lies 1 meV per atom above the crystal, which counts as a tie, and has nearly the same volume.", "No moments survive from a start with parallel spins.", "The band gap is indirect, from a point near k = (0.08, 0.08, 0) to the zone-boundary point k = (0, 0.5, 1). The least direct gap lies at the zone-boundary point k = (0, 0.5, 1). Here k is in the reciprocal axes of the conventional cell."], "on_the_method": {"known_error": "On compounds with a large volume per atom in our tests, it missed measured formation enthalpies by 0.06 eV per atom and volumes by 1.7% on average. Its competing phases and elements may have used any of our builds. Put on one zero, their energies agreed within 0.13 meV per atom in nine of ten, but about one magnetic run in fifty ended in another state."}}, "run_times": {"relaxation_and_ground_state": ["The learned potential PET-MAD, first guess at the structure, which DFT may not use (4 atoms): 13 s on 4 vCPUs (AMD EPYC).", "r²SCAN+rVV10 single point, 2 runs (4 atoms): 8 s (108 k-points, spin-polarised) and 8 s (392 k-points) on 4 vCPUs (Intel Xeon).", "r²SCAN+rVV10 relaxation (4 atoms, 108 k-points, 4 steps): 5 s on 4 vCPUs (AMD EPYC).", "r²SCAN+rVV10 single point with band energies, 2 runs (4 atoms, 108 k-points): 6 s (bands at 27 k-points) and 8 s (bands at 69 k-points) on 4 vCPUs (Intel Xeon).", "Together these used 3.2 vCPU-minutes."]}}